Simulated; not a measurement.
{"formula": "C16H20Cl2CuN8O6", "space_group": "P-1", "property": "refractive index and optical absorption", "method": {"name": "r²SCAN+rVV10 by independent particles, moved to HSE06's gap, without excitons, local fields, phonons or spin–orbit coupling", "program": "dft", "known_error": "We have no test on magnets, and in our tests on 54 other crystals with direct gaps over 1.2 eV, it missed the refractive index measured below the gap by 3% on average."}, "notes": ["The onsets share the error of HSE06's gap. In our tests on nine magnetic oxides of copper, HSE06's gap was always wider than the measured one, by 1.4 eV on average.", "Coordinates of k are in the reciprocal axes of the conventional cell.", "The remaining notes are on the crystal's structure and ground state.", "r²SCAN binds monovalent Cu in oxides too weakly against divalent Cu and the metal, by about 0.1 eV for each Cu atom in our test against measurement. So it makes Cu₂O unstable against CuO and Cu, though the real one is stable. r²SCAN binds monovalent Cu in halides too weakly against divalent Cu and the metal, by 0.3 to 0.5 eV for each Cu atom in our tests against measurement. So it makes the real CuCl, CuBr and CuI unstable, and halides with less Cu too stable.", "Without a U, the gap in r²SCAN+rVV10 of a compound with moments on an open d shell can be several times too narrow.", "r²SCAN+rVV10 can choose the wrong magnetic order, or give one to a crystal that really has none."], "caution": "Some of these results are doubtful; see the notes after them.", "structure": {"cell": {"a": 7.579, "b": 7.993, "c": 9.847, "alpha": 98.8, "beta": 103.18, "gamma": 118.6}, "sites": [["Cu", "1a", 0, 0, 0], ["C", "2i", 0.1068, 0.2625, 0.4947], ["C", "2i", 0.203, 0.6715, 0.2974], ["C", "2i", 0.2382, 0.3926, 0.2183], ["C", "2i", 0.3742, 0.3111, 0.2276], ["C", "2i", 0.379, 0.84, 0.7506], ["C", "2i", 0.411, 0.0483, 0.1485], ["C", "2i", 0.4143, 0.579, 0.6753], ["C", "2i", 0.4504, 0.2977, 0.6], ["O", "2i", 0.05, 0.2973, 0.1369], ["O", "2i", 0.3554, 0.6356, 0.0063], ["O", "2i", 0.3706, 0.1245, 0.5294], ["N", "2i", 0.2906, 0.1264, 0.1405], ["N", "2i", 0.2915, 0.6566, 0.6635], ["N", "2i", 0.3325, 0.3883, 0.5898], ["N", "2i", 0.3344, 0.5836, 0.3091], ["H", "2i", 0.011, 0.1724, 0.5529], ["H", "2i", 0.052, 0.3589, 0.464], ["H", "2i", 0.0929, 0.1625, 0.3991], ["H", "2i", 0.0617, 0.5785, 0.3235], ["H", "2i", 0.1509, 0.6705, 0.1846], ["H", "2i", 0.2763, 0.4936, 0.9537], ["H", "2i", 0.2805, 0.9043, 0.7433], ["H", "2i", 0.2973, 0.8222, 0.3731], ["H", "2i", 0.3432, 0.8993, 0.0762], ["H", "2i", 0.5041, 0.6754, 0.0481], ["Cl", "2i", 0.1452, 0.1682, 0.8389]], "relaxed_in": "r²SCAN+rVV10", "starting_structure": "a measured one from the Crystallography Open Database"}, "values": {"refractive_index_at_long_wavelengths": 1.75, "electronic_permittivity": 3.07, "refractive_index_at_589_nm": 1.79, "refractive_index_at_589_nm_by_polarisation": {"at 21° from c": 1.56, "at 32° from a": 1.85, "at 26° from b": 1.93}, "birefringence_at_long_wavelengths": 0.337, "birefringence_at_589_nm": 0.364, "abbe_number": 28, "onset_of_direct_absorption_at_1_per_μm_eV": 4.17, "onset_above_band_gap_eV": 0.7, "onset_of_direct_absorption_at_10_per_μm_eV": 4.78, "direct_absorption_at_589_nm_per_μm": 0, "efficiency_of_an_ideal_solar_cell_0.5_μm_thick_by_direct_absorption_percent": 0.0}, "ground_state": {"method": "r²SCAN+rVV10", "program": "dft", "energy_above_hull_meV_per_atom": 189, "magnetic_order": "ferromagnetic", "kind_of_order_is_decided_in_this_method": false}, "notes_on_the_results": {"notes": ["Every transition is moved up by 2.04 eV, which makes the least direct gap 3.48 eV, as in HSE06. That is also its band gap.", "The transition across r²SCAN+rVV10's least direct gap, at the zone-boundary point k = (−0.5, 0.5, 0.5), is forbidden or nearly so: its Kane energy 2|p|²/m is under 0.01 eV. The first transition at that point whose mean Kane energy is 1 eV or more lies 1.32 eV higher.", "Direct absorption that is under 1 per μm, but can still matter in a thick piece, begins at the least direct gap of 3.48 eV.", "Some polarisation reaches 1 per μm at 4.12 eV, and at 4.78 eV all of them do, a spread of 0.65 eV. The first polarisation lies at 19° from c and the last at 21° from c, 2° apart. In between, the strongest absorption falls back to 0.11 per μm, at 4.56 eV.", "Up to 10 eV, the mean ε₂, smoothed by 0.1 eV, has 7 peaks, of which the lowest in energy and the most prominent are 2.4 at 5.0 eV, 2.6 at 5.7 eV, 4.0 at 6.4 eV and 3.3 at 8.3 eV.", "The shift exceeds the gap that it corrects, so the strength of the absorption near the edge is uncertain. Where that absorption is strong, the index is uncertain too, even at long wavelengths. In a magnet one shift for all transitions is crude, and those within an ion's own shell, which colour many such crystals, are missing. Local fields, which are strong in a molecule or a molecular ion, would lower the index most along its bonds, and can halve the birefringence, though they hardly changed a carbonate's.", "The remaining notes are on the crystal's structure and ground state.", "Its volume ends 7% smaller than in the measured structure from which it began. The calculation leaves out thermal and zero-point expansion.", "The magnetic order is undecided, since the lowest states are too close to rank with confidence. The spins lie 7.6 Å or more apart and hardly couple, so they would be paramagnetic at all but the lowest temperatures."]}, "run_times": {"this_property": ["HSE06 single point with band energies (53 atoms, 18 k-points, bands at 6 k-points, spin-polarised): 56 s on 16 vCPUs (AMD EPYC).", "r²SCAN+rVV10 single point with independent-particle optics (53 atoms, 96 k-points, 48-point k-mesh for the optics, 219 bands, k·p interpolation between the k-points, spin-polarised): 1.7 min on 16 vCPUs (AMD EPYC).", "r²SCAN+rVV10 single point with independent-particle optics (53 atoms, 96 k-points, 1 k-point for the optics, 63 empty bands, spin-polarised): 68 s on 16 vCPUs (AMD EPYC).", "Together these used 60 vCPU-minutes."]}}